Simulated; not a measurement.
{"formula": "ScCoZn3", "space_group": "P-1", "property": "Bader charges", "method": {"name": "r²SCAN, with Bader's analysis of the density", "program": "our DFT code", "known_error": "In our tests on over 100 crystals, our DFT code's and VASP's mean charges of an element differed by 0.01 e in the median, and by about 0.3 e at most, in perchlorates, where our DFT code's match a calculation with all the electrons."}, "notes": ["Sites are numbered by element in the order of the structure's list, and are given only where an element's atoms differ by 0.05 e or more.", "A Bader charge is not an oxidation state: in a salt it's usually smaller, and in an alloy it also counts how the atoms share the space.", "Our own script averages the atoms' charges, and gives any maximum of the density on a bond between two like atoms of a non-metal or metalloid to those atoms.", "Electrons between the atoms, as in an electride, count as an atom's unless the density has a maximum there.", "The remaining notes are on the crystal's structure and ground state.", "r²SCAN puts the magnetic metals Cr, Fe and Co too low in energy beside many of their compounds, so one that has been made can seem unstable, most of all where that element is among its competing phases.", "r²SCAN can give a metal moments that are too large, or that the real one lacks, and can choose the wrong order."], "structure": {"cell": {"a": 4.809, "b": 5.092, "c": 6.547, "alpha": 83.34, "beta": 70.29, "gamma": 88.72}, "sites": [["Sc", "2i", 0.0882, 0.2348, 0.1076], ["Co", "2i", 0.3519, 0.7575, 0.0271], ["Zn", "2i", 0.045, 0.2877, 0.6294], ["Zn", "2i", 0.4641, 0.9521, 0.3254], ["Zn", "2i", 0.4956, 0.4544, 0.3073]], "relaxed_in": "r²SCAN", "starting_structure": "a calculated one from the Alexandria database"}, "values": {"mean_charges_e": {"Sc": 1.49, "Co": -0.88, "Zn": -0.2}, "charges_of_unlike_sites_e": {"Zn1": -0.27, "Zn2": -0.13, "Zn3": -0.21}, "mean_basin_volumes_Å3": {"Sc": 11.4, "Co": 15.8, "Zn": 15.9}}, "ground_state": {"method": "r²SCAN", "program": "our DFT code", "energy_above_hull_meV_per_atom": 102, "magnetic_order": "ferromagnetic"}, "notes_on_the_results": {"notes": ["The remaining notes are on the crystal's structure and ground state.", "The crystal's relaxation began in space group P2_1/m with 10 atoms in the primitive cell, and didn't keep that symmetry."]}, "run_times": {"this_property": ["Our DFT code, r²SCAN single point with Bader charges (40 atoms, 192 k-points, spin-polarised): 24 min on 16 vCPUs (AMD EPYC)."]}}